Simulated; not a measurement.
{"formula": "C10H12INO6S", "space_group": "P1", "property": "refractive index and optical absorption", "method": {"name": "r²SCAN+rVV10 by independent particles, moved to HSE06's gap, without excitons, local fields, phonons or spin–orbit coupling", "program": "dft", "known_error": "In our tests on three crystals of molecules or rare-gas atoms the refractive index was 6 to 9% too high, partly because their relaxed cells are denser than the measured ones."}, "notes": ["Local fields, which are strong in a molecule or a molecular ion, would lower the index most along its bonds, and can halve the birefringence, though they hardly changed a carbonate's. If p, d or f levels of I form a band edge, spin–orbit coupling mixes them, which can brighten a weak or forbidden transition, though not one that parity forbids, and can shrink the spread between polarisations.", "The onsets rest on HSE06's gap, which is too narrow in such crystals, and leave out excitons, which lower a real edge and so take back much of that error, or reverse it. In our two tests, that gap lay 0.3 and 0.4 eV above the measured edge of absorption.", "Coordinates of k are in the reciprocal axes of the conventional cell.", "The remaining notes are on the crystal's structure and ground state.", "In a crystal of molecules, the gap in r²SCAN+rVV10 was typically 35 to 45% narrower than by G₀W₀ in our tests."], "structure": {"cell": {"a": 7.275, "b": 7.991, "c": 11.037, "alpha": 100.48, "beta": 96.08, "gamma": 99.83}, "sites": [["C", "1a", 0, 0, 0], ["C", "1a", 0.0068, 0.0357, 0.1287], ["C", "1a", 0.094, 0.5329, 0.6276], ["C", "1a", 0.1209, 0.6536, 0.5354], ["C", "1a", 0.2167, 0.9478, 0.5198], ["C", "1a", 0.273, 0.4627, 0.6528], ["C", "1a", 0.3766, 0.049, 0.8692], ["C", "1a", 0.4076, 0.9326, 0.9614], ["C", "1a", 0.4444, 0.6489, 0.9767], ["C", "1a", 0.567, 0.1197, 0.8334], ["C", "1a", 0.5901, 0.6799, 0.322], ["C", "1a", 0.6164, 0.5461, 0.382], ["C", "1a", 0.6313, 0.8503, 0.3888], ["C", "1a", 0.6794, 0.58, 0.5092], ["C", "1a", 0.6962, 0.886, 0.5155], ["C", "1a", 0.7181, 0.751, 0.5756], ["C", "1a", 0.9335, 0.6934, 1.0007], ["C", "1a", 0.9462, 0.731, 0.1297], ["C", "1a", 0.9611, 0.8275, 0.9364], ["C", "1a", 0.9806, 0.9025, 0.1938], ["H", "1a", 0.0649, 0.6069, 0.7144], ["H", "1a", 0.0842, 0.9924, 0.5048], ["H", "1a", 0.2545, 0.3811, 0.7216], ["H", "1a", 0.3008, 0.3852, 0.5672], ["H", "1a", 0.3251, 0.0531, 0.5741], ["H", "1a", 0.284, 0.9707, 0.7871], ["H", "1a", 0.2601, 0.8962, 0.4317], ["H", "1a", 0.3519, 0.2638, 1.0068], ["H", "1a", 0.3222, 0.6117, 0.0222], ["H", "1a", 0.3917, 0.5695, 0.6892], ["H", "1a", 0.4704, 0.538, 0.9126], ["H", "1a", 0.548, 0.1975, 0.7633], ["H", "1a", 0.5355, 0.6508, 0.2238], ["H", "1a", 0.5683, 0.7058, 0.0453], ["H", "1a", 0.6341, 0.0135, 0.7959], ["H", "1a", 0.6137, 0.9549, 0.3414], ["H", "1a", 0.659, 0.2018, 0.9147], ["H", "1a", 0.728, 0.0183, 0.5678], ["H", "1a", 0.7639, 0.7775, 0.6749], ["H", "1a", 0.9014, 0.5601, 0.9503], ["H", "1a", 0.9398, 0.3161, 0.4929], ["H", "1a", 0.923, 0.6267, 0.1801], ["H", "1a", 0.9529, 0.8004, 0.8361], ["H", "1a", 0.9845, 0.9325, 0.2939], ["O", "1a", 0.0221, 0.3209, 0.9798], ["O", "1a", 0.0856, 0.6072, 0.4228], ["O", "1a", 0.1911, 0.8158, 0.5942], ["O", "1a", 0.2338, 0.2446, 0.3618], ["O", "1a", 0.3546, 0.3596, 0.164], ["O", "1a", 0.4064, 0.7724, 0.9012], ["O", "1a", 0.4374, -0.021, 0.0742], ["O", "1a", 0.6009, 0.258, 0.5275], ["O", "1a", 0.7165, 0.4868, 0.7211], ["O", "1a", 0.714, 0.352, 0.1478], ["O", "1a", 0.8614, 0.2167, 0.3374], ["O", "1a", 0.9823, 0.0909, 0.7859], ["N", "1a", 0.2904, 0.1932, 0.9198], ["N", "1a", 0.9363, 0.3886, 0.5802], ["S", "1a", 0.0627, 0.1619, 0.9132], ["S", "1a", 0.7237, 0.4176, 0.5924], ["I", "1a", 0.0537, 0.2854, 0.2503], ["I", "1a", 0.5515, 0.2988, 0.2545]], "relaxed_in": "r²SCAN+rVV10", "starting_structure": "a measured one from the Crystallography Open Database"}, "values": {"refractive_index_at_long_wavelengths": 1.78, "electronic_permittivity": 3.18, "refractive_index_at_589_nm": 1.82, "refractive_index_at_589_nm_by_polarisation": {"at 6° from a": 1.74, "at 30° from b": 1.83, "at 43° from c": 1.9}, "birefringence_at_long_wavelengths": 0.144, "birefringence_at_589_nm": 0.156, "abbe_number": 28, "onset_of_direct_absorption_at_1_per_μm_eV": 4.81, "onset_above_band_gap_eV": 0.01, "onset_of_direct_absorption_at_10_per_μm_eV": 4.98, "direct_absorption_at_589_nm_per_μm": 0, "efficiency_of_an_ideal_solar_cell_0.5_μm_thick_by_direct_absorption_percent": 0.0}, "ground_state": {"method": "r²SCAN+rVV10", "program": "dft", "energy_above_hull_meV_per_atom": 380, "magnetic_order": "none"}, "notes_on_the_results": {"notes": ["Every transition is moved up by 1.00 eV, which makes the least direct gap 4.81 eV, as in HSE06. That is also its band gap, to within 0.02 eV.", "The transition across r²SCAN+rVV10's least direct gap, at a point near k = (−0.45, 0.41, 0.07), is weak: its Kane energy 2|p|²/m is 0.20 eV, as a mean over polarisations. The first transition at that point whose mean Kane energy is 1 eV or more lies 0.88 eV higher.", "Some polarisation reaches 1 per μm at 4.81 eV, and at 4.90 eV all of them do, a spread of 0.08 eV. The first polarisation lies at 33° from a and the last nearly perpendicular to the ac plane, 68° apart.", "Up to 12 eV, the mean ε₂, smoothed by 0.1 eV, has peaks of 3.9 at 5.7 eV, 3.6 at 6.2 eV, 1.8 at 7.8 eV and 2.7 at 11.4 eV.", "The remaining notes are on the crystal's structure and ground state.", "Its volume ends 7% smaller than in the measured structure from which it began. The calculation leaves out thermal and zero-point expansion."]}, "run_times": {"this_property": ["HSE06 single point with band energies (62 atoms, 12 k-points, bands at 8 k-points): 52 s on 32 vCPUs (Intel Xeon).", "r²SCAN+rVV10 single point with independent-particle optics (62 atoms, 30 k-points, 265 bands, k·p interpolation between the k-points): 82 s on 16 vCPUs (Intel Xeon).", "r²SCAN+rVV10 single point with independent-particle optics (62 atoms, 30 k-points, 1 k-point for the optics, 94 empty bands): 1.7 min on 16 vCPUs (Intel Xeon).", "Together these used 77 vCPU-minutes."]}}